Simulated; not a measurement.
{"formula": "Mn2CrTe4", "space_group": "Imma", "property": "magnetic ground state among collinear orders", "method": {"name": "r²SCAN+rVV10", "program": "dft", "known_error": "On metals of V to Ni other than oxides and halides in our tests, it told rightly whether a magnet has a net moment or is an antiferromagnet in 82 of 96, made strong magnets' net moments 14% too large on average, and gave moments to 13 of 22 that have no magnetic order. Its competing phases and elements may have used any of our builds. Put on one zero, their energies agreed within 0.13 meV per atom in nine of ten, but about one magnetic run in fifty ended in another state."}, "notes": ["The moments are spins alone, and a site's is that within a sphere whose radius is about 0.4 of its atom's shortest bond.", "A label such as Mn1 counts that element's sites, in the structure's order.", "The values with spin–orbit coupling rest on a further run, with no atom moved and the spins started along c. All the others leave it out.", "The polarisation is averaged over about 0.1 eV.", "r²SCAN+rVV10 can give a metal moments that are too large, or that the real one lacks, and can choose the wrong order."], "caution": "Some of these results are doubtful; see the notes after them.", "values": {"magnetic_order": "ferromagnetic", "kind_of_order_is_decided_in_this_method": true, "net_moment_μB_per_formula_unit": 12.0, "magnetisation_T": 0.78, "site_moments_μB": {"Mn1": 4.34, "Mn2": 4.01, "Cr": 3.63, "Te1": -0.15, "Te2": -0.1}, "spin_polarisation_at_fermi_level_percent": 100, "whole_band_gap_of_the_insulating_spin_eV": 0.43, "with_spin_orbit": {"sizes_of_spin_moments_μB": {"Mn": {"from": 4.02, "to": 4.34}, "Cr": 3.64, "Te": 0.12}, "net_spin_moment_μB_per_formula_unit": 12.06}, "without_it_on_the_same_k_points": {"sizes_of_spin_moments_μB": {"Mn": {"from": 4.01, "to": 4.34}, "Cr": 3.64, "Te": 0.13}, "net_spin_moment_μB_per_formula_unit": 12.0}, "list_of_orders": [{"order": "parallel spins", "energy_meV_per_magnetic_atom": 0}, {"order": "spins opposed in half of the Mn1–Mn2 pairs at 3.98 Å, none of the Mn2–Mn2 pairs at 3.98 Å, none of the Cr–Mn1 pairs at 5.61 Å and none at 5.65 Å", "energy_meV_per_magnetic_atom": 34}, {"order": "spins opposed in half of the Mn1–Mn2 pairs at 3.98 Å, all of the Mn2–Mn2 pairs at 3.98 Å, none of the Cr–Mn1 pairs at 5.61 Å and none at 5.65 Å", "energy_meV_per_magnetic_atom": 39}, {"order": "spins opposed in all of the Mn1–Mn2 pairs at 3.98 Å, none of the Mn2–Mn2 pairs at 3.98 Å, all of the Cr–Mn1 pairs at 5.61 Å and all at 5.65 Å", "energy_meV_per_magnetic_atom": 171}, {"order": "Cr opposed to Mn (spins opposed in none of the Mn1–Mn2 pairs at 3.98 Å, none of the Mn2–Mn2 pairs at 3.98 Å, all of the Cr–Mn1 pairs at 5.61 Å and all at 5.65 Å)", "energy_meV_per_magnetic_atom": 188}]}, "structure": {"cell": {"a": 7.969, "b": 8.003, "c": 11.215}, "sites": [["Mn", "4a", 0, 0, 0], ["Mn", "4c", 0.25, 0.25, 0.25], ["Cr", "4b", 0, 0, 0.5], ["Te", "8h", 0, 0.0097, 0.2512], ["Te", "8i", 0.2451, 0.25, 0.5007]], "relaxed_in": "r²SCAN+rVV10", "starting_structure": "a calculated one from the Alexandria database"}, "ground_state": {"method": "r²SCAN+rVV10", "program": "dft", "energy_above_hull_meV_per_atom": 53}, "notes_on_the_results": {"notes": ["By their coarse meshes of k-points, the list's energies can be several meV off.", "Another structure of this formula, one built by analogy in space group C2/m, lies 24 meV per atom below the crystal.", "The pairs that Te bridges at over 140° are Cr–Te–Mn at 5.61 Å (177°) and 5.65 Å (179°).", "This is the lowest state found from 20 collinear starts. The list's distances and energies, per Mn or Cr atom, are from rougher runs with fewer k-points, on the structure relaxed from parallel spins. With the two compared states relaxed and with the full k-points, the best other state lies 33 meV per Mn or Cr atom higher. The list leaves out further states, from +56 up.", "It is a half-metal, with its gap in the minority spin."]}}